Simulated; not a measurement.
{"formula": "Co(BF4)2", "space_group": "C2/c", "property": "magnetic ordering temperature, exchange couplings and magnons", "method": {"name": "r²SCAN+U+rVV10 (U = 2.3 eV on Co) fit to collinear orders' energies, with a classical Monte Carlo", "program": "The DFT code and UppASD 6.0.2", "known_error": "On oxides and fluorides with a U it was mostly too low, and came within a quarter of the measured ordering temperature for 7 of 9 in our first test but only 1 of 11 in a second, where it gave 0.1 to 2 times the measured one, and it was far too high for a ferromagnetic iodide."}, "notes": ["These values belong to the calculated collinear order, which may well not be the real one, and another order would have others.", "The couplings are from the energies of collinear orders, with the relaxed crystal held. 16 runs were made, in cells of up to 44 atoms. The k-meshes have 24 to 45 points.", "The Curie–Weiss temperature is much rougher than an ordering temperature, and can have the wrong sign where couplings compete.", "With the same couplings, quantum spins S would have mean-field and Curie–Weiss temperatures (S + 1)/S times as large as these classical ones.", "With a U the couplings and magnons may still be too strong. Classical spins order too low, which can hide that in the temperature.", "The remaining notes are on the crystal's structure and ground state.", "In our tests on five chlorides and bromides, the gap in r²SCAN with a U was up to 1.5 eV too narrow. We have tested no fluoride, whose gap may be several eV too narrow.", "r²SCAN+U+rVV10 can choose the wrong magnetic order, or give one to a crystal that really has none."], "caution": "Some of these results are doubtful; see the notes after them.", "values": {"curie_temperature_K": null}, "structure": {"cell": {"a": 12.194, "b": 6.356, "c": 8.744, "beta": 132.51}, "sites": [["Co", "4e", 0, 0.0322, 0.25], ["B", "8f", 0.0896, 0.2585, 0.0351], ["F", "8f", 0.0599, 0.2053, 0.6436], ["F", "8f", 0.1064, 0.2345, 0.2125], ["F", "8f", 0.1303, 0.451, 0.0272], ["F", "8f", 0.1713, 0.0948, 0.0366]], "relaxed_in": "r²SCAN+U+rVV10 (U = 2.3 eV on Co)", "starting_structure": "a calculated one from the Alexandria database"}, "ground_state": {"method": "r²SCAN+U+rVV10", "program": "dft", "energy_above_hull_meV_per_atom": 11, "magnetic_order": "ferromagnetic", "kind_of_order_is_decided_in_this_method": false}, "notes_on_the_results": {"notes": ["The fit is too poor for any of the figures below to be given as a value. Such a misfit comes from couplings of more than two spins, from orbitals that are filled differently in different orders, or from longer couplings than could be fitted.", "They are fitted to E = −Σ J e·e over pairs of unit vectors, so a positive J favours parallel spins. There are 7 couplings, out to 7.4 Å, which take in those of longer bonds. Of the couplings, 4 are too small to tell from none, and taken as none. The fit misses the energies by 0.00 meV per spin, where those energies span 0.03 meV per spin. The spins are Co 3.0 μB, by the orders' net moments.", "The chief couplings in meV, each with the first atom's number of such neighbours: Co–Co +0.01 (2 at 4.39 Å), 0.00 (2 at 5.28 Å), −0.01 (2 at 5.76 Å).", "All of one atom's couplings add up to: Co +0.01 meV.", "Cooled in UppASD, the model ends in a spiral with a period of about 9.1 Å, 0.01 meV per spin below this order. That gain is 84.8% of the cooled state's energy. In that state the Co–Co pairs at 5.28 Å that are parallel in this order have a mean cosine of +0.01, and the Co–Co pairs at 5.76 Å that are parallel in this order have a mean cosine of −0.96.", "In a classical Monte Carlo (UppASD) the cooled state orders at 0.07 K, against 0.14 K in mean field. That state isn't the collinear order that was calculated. The Curie–Weiss temperature is +0.02 K.", "The remaining notes are on the crystal's structure and ground state.", "Started from a learned potential's guess instead, DFT relaxes the crystal into another form, with space group C2/c and 10.73 Å³ per atom, which is 33 meV per atom lower, and which the energy above the hull doesn't count.", "The magnetic order is undecided, since the lowest states are too close to rank with confidence.", "The gap depends on the order: in r²SCAN+U+rVV10 and on the same k-points, another state, with opposed spins and no net moment, has a gap that is 0.06 eV wider."]}, "run_times": {"this_property": ["r²SCAN+U+rVV10 single point, 16 runs (spin-polarised): from 8 s to 22 s (both of those: 44 atoms, 24 k-points) on 16 vCPUs (AMD EPYC), summing to 3.7 min.", "UppASD, classical Heisenberg Monte Carlo temperature scan with the model's ground state (2 spins and 6 couplings per cell, supercells of some thousands of spins): 61 s on 16 vCPUs (Intel Xeon).", "Together these used 75 vCPU-minutes."]}}